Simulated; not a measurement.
{"film": "amorphous In–Ga oxide (In:Ga = 1:5)", "defect": "one added H", "method": "Plane-wave PAW DFT in VASP 6.6.1, with the potentials In_d, Ga_d_GW, Zn, O and H, at 450 eV, in a periodic amorphous cell of about 72 metal atoms, made self-consistent at the one k-point (¼, ¼, ¼). Each run begins with a rough one in PBEsol, which in a charged cell gives a BRMIX warning, as it starts from neutral atoms. Every run is a single point at a structure that r²SCAN relaxed in our DFT code, in a cell that a learned potential had quenched. A defect's structure is a minimum from a search about one site. It needn't be the lowest there, nor its charge the stable one. The cell has one defect for about 100 O, and a uniform background cancels any charge. Its O are matched to the perfect film's by the least movement, which also names any vacant site, and a distance from the defect is from the nearest of that site and its H. r²SCAN and LAK are meta-GGAs, and HSE06 is a screened hybrid. A shift is a core electron's binding energy, as XPS sees it, less its element's mean in the perfect cell. An initial-state shift has no hole, and is that of the depth of r²SCAN's 1s level, for the metals too. A shift with the hole comes from the cost in total energy of taking an electron from one atom's O 1s, In 3d, Ga 2p or Zn 2p shell and out of the cell, while the valence electrons relax, without spin, and the atoms and the other core electrons are held. That cost less the 1s level's depth is set against its mean over eight O, or two atoms of that metal, drawn at random from the perfect cell, and the difference is added to the initial-state shift. A defect's cell is aligned with the perfect one on the levels of the half of the atoms that lie furthest from the defect. The atoms described are any hydroxyl's O, the nearest metal to any H on metal and, where electrons are trapped, the nearby metal or pair of metals whose spheres gain most s electrons in r²SCAN. Beside an H, those must also match the metals that hold the electrons in our DFT code. If that leaves no O or no metal, the most changed one is added, which is that within 4 Å whose 1s level the defect moves most, up or down. In, Ga and Zn count as bonded to O within 2.65, 2.35 and 2.5 Å, and to H within 2.45, 2.2 and 2.25, and H to O within 1.3.", "film's_making": "The film is modelled by 8 cubic, periodic and stoichiometric cells of 180 atoms, with no surface and no hydrogen of their own. A learned potential cooled each from a melt, at 10 K/ps from 1,900 to 700 K, at no pressure. r²SCAN relaxed the cells to zero pressure, though a cube keeps a shear stress of about 1 GPa, and aged them: it put a vacancy (neutral, and +2) or a proton at each O, or a hydride beside each metal atom, relaxed, undid that and relaxed again, and kept any form that was over 0.04 eV lower with no O–O or metal–metal bond. A wider search can still find lower ones. A sputtered or ALD film isn't made so, and its structure may differ.", "known_errors": "An initial-state shift can have the wrong sign beside a defect: in our first 450 or so defects, r²SCAN's hole added 0.4 to 1.0 eV at a hydroxyl, and took 0.3 to 1.0 eV from a metal with trapped electrons, 0.2 ± 0.1 from a hydride's metal and 0.1 ± 0.2 from an O beside a vacancy. Beside a charged defect that was alone, with no free carriers, the shifts would be roughly 0.2 eV higher for each positive charge and lower for each negative one, which can be 100% of them, and that isn't added. The few drawn atoms leave the zero of the shifts with a hole unsure by about 0.04 eV, or 8% of a shift of 0.5 eV. In five defects' cells, a cutoff of 600 eV or four k-points moved r²SCAN's shifts by at most 0.01 eV, or 2% of their mean size. Between gases, such shifts were within about 5% of those of PySCF with all electrons, though each metal had only two or three gases. No larger cell was tried, and no second code has repeated a film.", "lab_check": "Against hydroxyls' measured O 1s shifts in eight crystalline hydroxides and oxyhydroxides, r²SCAN's were 14% (0.16 eV) off on average, mostly too small, which passes our bar of 25%. LAK's and HSE06's were 12% off. In amorphous InGaZnO₄, ZnGa₂O₄ and ZnAl₂O₄, seven separations of O 1s from a metal's line, less the same in that metal's own oxide, were 92% (0.23 eV) off in r²SCAN, which misses that bar, though the sources themselves scatter by 0.1 to 0.3 eV. The shifts of metal–metal bonds in GaSe and InSe had the right sign and were 33% too small, but are too few for a test. No shift at a vacancy or a hydride was checked.", "series": "XPS shifts: added H atoms in amorphous In–Ga oxide (In:Ga = 1:5)", "cell": {"name": "cell 2, site 125", "atoms_with_no_defect": "In12 Ga60 O108", "side_Å": 12.98, "film's_density_g/cm³": 5.5}, "charge": "−1", "hydrogen_is": "H on metal", "atoms_within_4_Å_of_the_defect_or_described_below,_by_their_numbers_in_this_cell,_xyz_in_Å": "H 180: 0.00 0.00 0.00; Ga 35: 1.31 -1.14 -0.17; In 1: -1.75 -0.83 0.27; O 112: 0.24 -1.69 -1.72; O 135: -0.61 -1.85 1.70; O 96: 1.96 -0.93 1.70; O 118: -1.54 2.47 0.30; O 125: 2.67 -0.45 -1.17; O 127: 2.37 1.64 0.92; O 144: -1.09 0.93 -2.70; O 153: -2.97 0.63 -0.56; Ga 29: -1.13 -0.88 -2.76; O 106: -2.25 0.13 2.27; Ga 51: 1.92 0.71 2.48; Ga 68: -2.03 2.02 -1.48; O 168: 0.19 0.78 3.26; O 163: 1.68 -2.94 0.32; Ga 52: -2.05 1.98 2.01; O 122: -2.49 -1.72 -1.77; Ga 71: 1.15 -2.60 2.21; Ga 16: -0.95 -0.84 3.52; Ga 48: 3.78 0.79 -0.39", "about_this_form": ["This form came from a search for H on metal, which usually isn't the lowest at this charge: in r²SCAN a hydroxyl beside a metal–metal bond is often lower.", "The film doesn't go back once this defect is undone, so its changes include a lasting rearrangement."], "atoms": [{"line": "O 1s of atom 96", "is": "the most changed O within 4 Å", "neighbours_(and_how_many_O_each_metal_has)": "Ga at 1.82 Å (4 O), Ga at 1.93 Å (6 O), Ga at 1.98 Å (4 O)", "from_the_defect_Å": 2.76, "in_the_perfect_film": "Ga at 1.84 Å (4 O), Ga at 1.87 Å (4 O), Ga at 1.95 Å (6 O)", "moved_from_there_Å": 0.07, "initial-state_shift_in_r²SCAN_eV": -0.76, "of_which_the_change_from_the_perfect_film_eV": -0.45, "shift_with_the_hole_eV": {"r²SCAN": -0.78, "LAK": -0.8, "HSE06": -0.8}}, {"line": "Ga 2p of atom 35", "is": "the nearest metal to an H on metal", "neighbours": "O at 1.82, 1.90, 1.97 and 1.98 Å; H at 1.74 Å; nearest metal Ga at 2.79 Å", "from_the_defect_Å": 1.74, "in_the_perfect_film": "O at 1.80, 1.84, 1.86 and 1.87 Å; nearest metal Ga at 2.76 Å", "moved_from_there_Å": 0.25, "initial-state_shift_in_r²SCAN_eV": -0.36, "of_which_the_change_from_the_perfect_film_eV": -0.1, "shift_with_the_hole_eV": {"r²SCAN": -0.52, "LAK": -0.54, "HSE06": -0.55}}], "other_atoms_within_4_Å": {"columns": "the atom (and its neighbours), its distance from the defect in Å, its initial-state shift in r²SCAN, and the change in that from the perfect film, in eV", "rows": ["In 1 (5 O and 1 H, was 6 O) 1.95 0.28 0.41", "O 112 (Ga3, was InGa2) 2.43 -0.43 -0.38", "O 135 (InGa3) 2.59 -0.43 -0.07", "O 118 (Ga3) 2.92 0.08 -0.03", "O 125 (Ga3) 2.95 -0.49 -0.31", "O 127 (Ga3) 3.02 -0.30 -0.08", "O 144 (Ga3) 3.06 -0.19 0.04", "O 153 (In2Ga) 3.09 -0.26 0.03", "Ga 29 (4 O) 3.11 -0.12 0.00", "O 106 (In2Ga2) 3.20 0.16 -0.02", "Ga 51 (4 O) 3.22 -0.43 -0.11", "Ga 68 (5 O) 3.23 -0.04 0.04", "O 168 (Ga3) 3.36 -0.05 -0.03", "O 163 (InGa3) 3.40 -0.69 -0.34", "Ga 52 (4 O) 3.49 0.39 0.03", "O 122 (In2Ga2) 3.51 0.25 0.22", "Ga 71 (6 O) 3.60 -0.61 -0.21", "Ga 16 (6 O) 3.74 -0.06 0.01", "Ga 48 (5 O) 3.88 -0.50 -0.13"]}, "initial-state_shifts_in_r²SCAN_of_the_cell's_108_O": {"mean_change_from_the_perfect_film_of_the_12_within_4_Å_eV": -0.12, "greatest_eV": {"here": 1.09, "at_the_same_sites_in_the_perfect_film": 1.13}, "number_over_+0.8_eV": {"here": 2, "at_the_same_sites_in_the_perfect_film": 2}}, "rough_addition_to_the_shifts_beside_the_defect_if_it_were_alone,_with_no_background_or_free_carriers,_as_a_point_charge_in_the_film's_calculated_static_permittivity_eV": -0.22, "mean_seconds_for_one_hole_on_16_vCPUs,_with_the_last_two_starting_from_r²SCAN's_orbitals": {"the start in PBEsol": 287, "r²SCAN": 458, "LAK": 444, "HSE06": 3080}, "run_times": ["r²SCAN ground state, with core levels and field gradients, in VASP, 2 runs (180 to 181 atoms): 622 to 710 s each on 16 vCPUs (Intel Xeon).", "single points with a core hole in r²SCAN, then LAK, then HSE06, in VASP, 2 runs (181 atoms): 3,938 to 4,606 s each on 16 vCPUs (AMD EPYC).", "LAK ground state, with core levels and field gradients, in VASP (181 atoms): 864 s on 16 vCPUs (Intel Xeon).", "HSE06 ground state, with core levels and field gradients, in VASP (181 atoms): 2,375 s on 16 vCPUs (Intel Xeon)."]}